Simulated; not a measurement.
{"formula": "KNaBe2F6", "space_group": "C2/c", "property": "refractive index and optical absorption", "method": {"name": "r²SCAN by independent particles, moved to HSE06's gap, without excitons, local fields, phonons or spin–orbit coupling", "program": "dft", "known_error": "In our tests on 54 crystals with direct gaps over 1.2 eV, it missed the refractive index measured below the gap by 3% on average, while Abbe numbers were about a quarter too high, and absorption near the edge was often only half the measured."}, "notes": ["The onsets rest on HSE06's gap, which is too narrow in such halides, and leave out excitons, which lower a real edge and so take back part of that error. In our tests on five, that gap lay from 1.5 eV under the measured edge of absorption to 0.3 above it.", "The remaining notes are on the crystal's structure and ground state.", "The gap of a halide in r²SCAN is typically 25 to 35% too narrow, by our tests."], "structure": {"cell": {"a": 9.879, "b": 9.852, "c": 5.098, "beta": 99.9}, "sites": [["K", "4e", 0, 0.1894, 0.25], ["Na", "4e", 0, 0.6024, 0.25], ["Be", "8f", 0.2177, 0.0842, 0.786], ["F", "8f", 0.1271, 0.419, 0.1632], ["F", "8f", 0.1494, 0.2206, 0.734], ["F", "8f", 0.1622, 0.0107, 0.0288]], "relaxed_in": "r²SCAN", "starting_structure": "a calculated one from the Alexandria database"}, "values": {"refractive_index_at_long_wavelengths": 1.35, "electronic_permittivity": 1.83, "refractive_index_at_589_nm": 1.36, "birefringence_at_long_wavelengths": 0.003, "birefringence_at_589_nm": 0.003, "abbe_number": 140, "onset_of_direct_absorption_at_1_per_μm_eV": 9.76, "onset_above_band_gap_eV": 0.09, "onset_of_direct_absorption_at_10_per_μm_eV": 10.7, "direct_absorption_at_589_nm_per_μm": 0, "efficiency_of_an_ideal_solar_cell_0.5_μm_thick_by_direct_absorption_percent": 0.0}, "ground_state": {"method": "r²SCAN", "program": "dft", "energy_above_hull_meV_per_atom": 0, "magnetic_order": "none"}, "notes_on_the_results": {"notes": ["Every transition is moved up by 1.40 eV, which makes the least direct gap 9.67 eV, as in HSE06. That is also its band gap.", "The transition across r²SCAN's least direct gap, at Γ, is weak: its Kane energy 2|p|²/m is 0.76 eV, as a mean over polarisations. The first transition at that point whose mean Kane energy is 1 eV or more lies 0.06 eV higher.", "Some polarisation reaches 1 per μm at 9.70 eV, and at 10.05 eV all of them do, a spread of 0.34 eV. The first polarisation lies at 37° from a and the last along b, 90° apart.", "Up to 17 eV, the mean ε₂, smoothed by 0.1 eV, has a peak of 1.3 at 15.7 eV."]}, "run_times": {"this_property": ["HSE06 single point with band energies (20 atoms, 24 k-points, bands at 4 k-points): 20 s on 16 vCPUs (Intel Xeon).", "r²SCAN single point with independent-particle optics (20 atoms, 75 k-points, 131 bands, k·p interpolation between the k-points): 77 s on 4 vCPUs (Intel Xeon).", "r²SCAN single point with independent-particle optics (20 atoms, 75 k-points, 1 k-point for the optics, 45 empty bands): 36 s on 4 vCPUs (Intel Xeon).", "Together these used 13 vCPU-minutes."]}}